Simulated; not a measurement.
{"material": "amorphous SiO₂/largely crystalline HfO₂ with an oxide layer of 50% Pr and 50% W", "family": "dipole layers between amorphous silica and largely crystalline hafnia", "design": {"dopant": "Pr", "codopant": "W", "share": 50}, "added_cations_1e14_per_cm2": {"Pr": 3.63, "W": 3.63}, "method": "Learned potentials made this structure. NEP89 quenched the two films, and PET-MAD relaxed them, and then, with every mass set to 25 u, melted the middle of the stack at 5000 K, held it at 3200 K for 4.5 ps, cooled it to 1400 K in 9 ps and then to 100 K, and relaxed it. r²SCAN in our DFT code at 500 eV (PAW, Γ point, dipole correction) then relaxed it for up to 12 steps, towards 0.12 eV/Å. Atoms tagged 0 stayed where the potentials put them, and those tagged 2 moved as one body. The undoped stacks' and crystalline oxides' values were calculated beforehand in our DFT code, with the same PAW files. A threshold shift is the vacuum step of a blank, which is the same stack with a layer of HfO₂, less this stack's. The learned potential is poor for open 4f shells, so it melted La in place of Pr, and only the DFT relaxation tells the two apart. There Pr is trivalent, with its 4f electrons held in the core, so their levels are left out of the gap.", "check_against_measurements": "This method missed its check: for six elements, differences between mean shifts were 0.32 V off, where 0.25 was allowed and predicting no change gives 0.44. That supports a large change's direction, and not its size. The other quantities are unchecked. No measured shift was compared for Pr. No measured shift was compared for W.", "limits": "There is no silicon channel, gate metal or fixed charge, and the layer was put at the interface by hand. The potentials have no explicit long-range electrostatics. PET-MAD's energies favour large dipoles more than r²SCAN's do, so it probably exaggerates differences between layers. The slab's free faces can set its gap. The melt's height is fixed by an assumed volume for each oxide, which the added thickness mostly repeats.", "note": "This is one small glass. Its step scatters from glass to glass by 0.6 to 1.2 V, depending on the layer, so only the mean of many is a prediction. A state's shares are as our DFT code divides it among the atoms, and another division would give other shares.", "caution": "Some of these results are doubtful; see the notes after them.", "zero_of_the_shifts": "The blank only adds HfO₂ to HfO₂, which should shift nothing, yet its vacuum step lies 0.26 ± 0.05 V from that of the stack with no layer, for an unknown cause. So the zero of these shifts is unsure by about that much, and those from the blank were mostly more negative than the measured ones.", "threshold_shift_of_all_cells_V": {"mean": -0.408, "standard_error": 0.081, "cells": 127, "mean_from_the_stack_with_no_layer": -0.145}, "r2SCAN": {"vacuum_step_hafnia_less_silica_eV": -2.877, "slab_gap_eV": 1.832, "highest_filled_state_shares": {"O": 0.94, "Si": 0.01, "Hf": 0.0, "W": 0.01, "Pr": 0.04}, "lowest_empty_state_shares": {"O": 0.4, "Si": 0.0, "Hf": 0.05, "W": 0.52, "Pr": 0.04}, "threshold_shift_V": 1.993, "largest_force_left_eV_per_angstrom": 0.253, "dopants": {"Pr": {"effective_coordination_number": 5.15, "oxygen_bond_angstrom": 2.392, "share_of_its_oxygens_on_Si": 0.33, "share_of_its_oxygens_on_Hf": 0.39}, "W": {"effective_coordination_number": 4.32, "oxygen_bond_angstrom": 1.824, "share_of_its_oxygens_on_Si": 0.17, "share_of_its_oxygens_on_Hf": 0.33}}, "Si_O_Si_bridges": 42, "oxygens_on_one_Si": 12, "O_O_bonds": 0}, "structure_from_the_learned_potentials": {"cell_angstrom": [10.5, 10.5, 30.0], "elements": "O Si O O O O Si O O O Si O O Si O O Si Si Si O O Si O O O Si Si O Si O O O Si O O Si Si O O Si O Si O Si O O O O Si Si O O Si O O Si O O Si O O O O O O O Si O O O Si O O O Hf O O O O O Hf O O Hf O O Hf O O O Hf O O O Hf O O O Hf O Hf O O O O O O O O O O O Hf O O Hf Hf Hf O O Hf O O Hf Hf Hf Hf Hf Hf Hf O O O Hf Hf Hf O O O O O O Hf O W O O W O O O O Pr Pr O O W O O O Pr O W O O O Pr O O O", "tags": "01001000101100110111010010110011010010011000100000010010000101110110111111221222111211221221211221211122211212222211212222212122211111112111121211111111111111111111111111", "positions_angstrom": [[7.891, 5.193, 6.356], [9.412, 1.536, 10.504], [6.822, 0.282, 8.086], [1.609, 0.13, 8.037], [2.074, 1.147, 10.19], [0.536, 1.276, 5.915], [8.693, 3.921, 7.021], [8.406, 7.182, 8.058], [2.987, 8.779, 12.047], [0.491, 7.145, 7.95], [7.795, 5.196, 9.605], [7.878, 1.771, 9.908], [2.058, 3.404, 5.407], [9.74, 7.282, 8.996], [9.12, 6.189, 10.084], [6.9, 8.965, 10.076], [4.563, 2.6, 8.295], [3.706, 4.714, 11.532], [1.258, 7.73, 20.963], [7.556, 4.397, 10.954], [5.439, 8.671, 7.79], [9.62, 9.059, 11.452], [3.94, 5.146, 5.268], [1.858, 6.798, 5.677], [4.279, 7.488, 9.972], [4.308, 0.776, 5.966], [3.708, 0.975, 10.457], [0.353, 8.608, 12.413], [6.03, 9.64, 8.94], [7.02, 7.79, 5.884], [3.774, 1.251, 12.044], [6.557, 0.039, 12.273], [7.302, 1.797, 8.352], [9.985, 8.574, 9.924], [4.41, 7.724, 5.522], [0.564, 7.515, 6.354], [6.768, 9.07, 11.743], [9.622, 7.086, 5.726], [4.414, 2.258, 5.218], [4.083, 7.644, 11.599], [9.463, 0.162, 11.359], [1.221, 1.483, 8.839], [6.127, 2.892, 8.393], [3.434, 6.524, 6.004], [1.545, 0.974, 19.012], [3.928, 3.719, 7.34], [5.436, 10.142, 5.609], [4.317, 1.161, 7.558], [8.194, 6.815, 6.477], [3.628, 3.622, 5.752], [8.135, 2.38, 7.068], [4.99, 4.09, 12.16], [0.884, 2.815, 6.336], [3.536, 6.479, 7.614], [10.154, 1.372, 9.075], [1.424, 10.497, 6.415], [8.848, 4.271, 8.581], [2.868, 0.084, 5.678], [5.616, 8.594, 6.173], [10.109, 2.698, 11.316], [0.703, 9.109, 6.096], [6.222, 5.776, 9.012], [8.732, 3.508, 16.06], [4.716, 10.351, 9.817], [10.112, 3.799, 6.247], [4.143, 2.412, 9.816], [4.528, 6.166, 9.028], [1.507, 2.741, 7.852], [3.776, 4.983, 9.887], [8.262, 8.437, 12.104], [1.75, 9.142, 13.053], [2.452, 3.687, 12.039], [2.574, 8.726, 20.724], [3.074, 1.183, 21.074], [10.085, 0.675, 23.253], [8.337, 10.058, 22.966], [10.084, 0.936, 21.082], [6.585, 9.736, 24.778], [8.336, 7.335, 22.774], [8.332, 2.085, 22.766], [3.072, 5.373, 19.217], [6.662, 3.424, 20.932], [4.754, 8.838, 19.14], [4.834, 8.589, 24.355], [1.311, 6.569, 19.769], [3.77, 2.628, 17.014], [1.334, 8.591, 24.359], [1.333, 4.812, 22.968], [3.183, 2.049, 14.49], [4.834, 10.059, 22.963], [8.334, 3.336, 24.352], [6.622, 0.91, 21.084], [8.335, 4.81, 22.966], [9.857, 1.026, 16.707], [8.399, 7.478, 20.661], [3.085, 2.044, 24.722], [3.089, 7.295, 24.731], [6.523, 6.165, 21.113], [6.584, 5.924, 23.257], [10.366, 3.064, 18.12], [5.776, 7.776, 17.356], [6.636, 8.705, 20.898], [4.832, 4.811, 22.967], [6.581, 7.296, 24.726], [6.583, 2.044, 24.72], [3.419, 6.145, 21.082], [2.571, 6.12, 17.414], [4.83, 7.336, 22.771], [1.723, 3.962, 19.676], [4.832, 2.085, 22.766], [10.081, 2.042, 24.725], [1.334, 10.06, 22.966], [3.084, 0.675, 23.251], [1.331, 7.338, 22.776], [8.026, 3.406, 18.877], [8.341, 2.186, 20.638], [8.336, 8.588, 24.357], [2.379, 7.875, 16.405], [3.083, 9.737, 24.779], [1.331, 2.087, 22.769], [4.833, 3.336, 24.352], [10.086, 9.735, 24.782], [10.082, 7.293, 24.734], [10.257, 4.99, 19.514], [10.084, 5.926, 23.26], [1.148, 2.17, 20.613], [1.332, 3.338, 24.354], [6.586, 0.673, 23.251], [3.083, 5.926, 23.259], [4.961, 7.522, 20.715], [8.299, 8.708, 19.064], [9.909, 6.064, 21.225], [6.807, 1.858, 17.056], [6.56, 4.816, 19.448], [3.162, 10.211, 19.375], [4.966, 2.227, 20.687], [6.583, 4.484, 24.78], [8.312, 5.946, 19.306], [9.66, 6.178, 14.74], [9.965, 3.434, 20.774], [10.368, 8.534, 20.713], [10.083, 4.483, 24.782], [6.679, 10.07, 19.316], [3.082, 4.484, 24.782], [2.213, 2.074, 13.06], [1.575, 0.292, 13.104], [5.16, 6.396, 18.936], [5.481, 3.007, 16.553], [0.828, 2.762, 14.071], [8.094, 3.214, 13.436], [5.994, 4.535, 17.352], [1.955, 8.537, 14.55], [9.405, 4.486, 12.53], [6.426, 2.411, 12.278], [8.314, 0.884, 19.014], [5.554, 8.037, 12.172], [8.77, 2.386, 17.345], [7.562, 6.987, 16.605], [4.32, 7.902, 16.14], [4.529, 3.887, 19.626], [10.201, 9.852, 18.54], [2.25, 9.308, 17.774], [9.346, 6.692, 16.359], [3.458, 6.233, 12.137], [10.426, 8.113, 16.665], [5.596, 3.181, 14.857], [1.455, 2.392, 16.324], [6.464, 9.553, 17.395], [10.133, 5.529, 17.451], [4.869, 0.871, 19.194]]}, "structure_after_r2SCAN": {"cell_angstrom": [10.5, 10.5, 30.0], "elements": "O Si O O O O Si O O O Si O O Si O O Si Si Si O O Si O O O Si Si O Si O O O Si O O Si Si O O Si O Si O Si O O O O Si Si O O Si O O Si O O Si O O O O O O O Si O O O Si O O O Hf O O O O O Hf O O Hf O O Hf O O O Hf O O O Hf O O O Hf O Hf O O O O O O O O O O O Hf O O Hf Hf Hf O O Hf O O Hf Hf Hf Hf Hf Hf Hf O O O Hf Hf Hf O O O O O O Hf O W O O W O O O O Pr Pr O O W O O O Pr O W O O O Pr O O O", "tags": "01001000101100110111010010110011010010011000100000010010000101110110111111221222111211221221211221211122211212222211212222212122211111112111121211111111111111111111111111", "positions_angstrom": [[7.891, 5.193, 6.356], [9.424, 1.572, 10.486], [6.822, 0.282, 8.086], [1.609, 0.13, 8.037], [2.092, 1.156, 10.189], [0.536, 1.276, 5.915], [8.693, 3.921, 7.021], [8.406, 7.182, 8.058], [2.989, 8.918, 11.768], [0.491, 7.145, 7.95], [7.828, 5.2, 9.606], [7.882, 1.81, 9.908], [2.058, 3.404, 5.407], [9.74, 7.282, 8.996], [9.152, 6.19, 10.089], [6.909, 8.965, 10.07], [4.563, 2.6, 8.295], [3.747, 4.811, 11.439], [1.76, 8.145, 20.339], [7.63, 4.385, 10.957], [5.439, 8.671, 7.79], [9.578, 9.109, 11.406], [3.94, 5.146, 5.268], [1.858, 6.798, 5.677], [4.363, 7.514, 9.906], [4.308, 0.776, 5.966], [3.724, 0.986, 10.446], [0.366, 8.709, 12.313], [6.03, 9.64, 8.94], [7.02, 7.79, 5.884], [3.83, 1.325, 12.032], [6.527, 0.098, 12.211], [7.302, 1.797, 8.352], [9.925, 8.61, 9.887], [4.41, 7.724, 5.522], [0.564, 7.515, 6.354], [6.75, 9.124, 11.726], [9.622, 7.086, 5.726], [4.414, 2.258, 5.218], [4.092, 7.718, 11.499], [9.424, 0.207, 11.34], [1.221, 1.483, 8.839], [6.127, 2.892, 8.393], [3.434, 6.524, 6.004], [2.01, 1.367, 18.369], [3.928, 3.719, 7.34], [5.436, 10.142, 5.609], [4.317, 1.161, 7.558], [8.194, 6.815, 6.477], [3.628, 3.622, 5.752], [8.135, 2.38, 7.068], [5.077, 4.247, 11.996], [0.884, 2.815, 6.336], [3.536, 6.479, 7.614], [10.152, 1.367, 9.063], [1.424, 10.497, 6.415], [8.848, 4.271, 8.581], [2.868, 0.084, 5.678], [5.616, 8.594, 6.173], [10.182, 2.714, 11.276], [0.703, 9.109, 6.096], [6.254, 5.76, 9.011], [9.244, 4.041, 15.643], [4.732, 10.364, 9.817], [10.112, 3.799, 6.247], [4.16, 2.425, 9.818], [4.566, 6.18, 8.975], [1.507, 2.741, 7.852], [3.751, 5.034, 9.807], [8.245, 8.498, 12.118], [1.785, 9.294, 12.797], [2.545, 3.738, 11.929], [3.124, 9.104, 20.165], [3.526, 1.583, 20.454], [10.555, 1.111, 22.635], [8.807, 10.495, 22.348], [10.52, 1.348, 20.448], [7.055, 10.173, 24.16], [8.806, 7.771, 22.156], [8.803, 2.522, 22.149], [3.562, 5.708, 18.642], [7.13, 3.855, 20.413], [5.203, 9.262, 18.509], [5.304, 9.026, 23.737], [1.827, 6.938, 19.187], [4.049, 3.286, 16.747], [1.804, 9.027, 23.741], [1.804, 5.249, 22.351], [3.201, 2.166, 14.456], [5.304, 10.496, 22.346], [8.804, 3.773, 23.735], [7.102, 1.332, 20.475], [8.805, 5.246, 22.349], [10.204, 1.48, 16.124], [8.87, 7.914, 20.033], [3.556, 2.48, 24.104], [3.559, 7.732, 24.113], [7.014, 6.617, 20.507], [7.054, 6.36, 22.64], [10.586, 3.242, 17.885], [6.238, 8.118, 16.736], [7.069, 9.124, 20.276], [5.302, 5.248, 22.35], [7.051, 7.732, 24.108], [7.054, 2.481, 24.103], [3.891, 6.528, 20.502], [3.021, 6.279, 16.813], [5.301, 7.773, 22.153], [2.159, 4.305, 18.982], [5.302, 2.522, 22.149], [10.551, 2.479, 24.108], [1.804, 10.497, 22.348], [3.554, 1.111, 22.634], [1.801, 7.775, 22.158], [8.277, 3.768, 18.289], [8.81, 2.622, 20.006], [8.806, 9.025, 23.739], [2.796, 8.113, 15.986], [3.553, 10.173, 24.161], [1.801, 2.524, 22.151], [5.303, 3.773, 23.735], [10.556, 10.172, 24.164], [10.552, 7.73, 24.117], [10.741, 5.376, 19.005], [10.554, 6.363, 22.643], [1.562, 2.55, 19.963], [1.803, 3.775, 23.737], [7.056, 1.11, 22.633], [3.553, 6.363, 22.642], [5.38, 7.973, 20.1], [8.769, 9.133, 18.48], [10.398, 6.555, 20.627], [7.156, 2.313, 16.384], [7.003, 5.239, 18.914], [3.61, 10.612, 18.766], [5.457, 2.612, 20.089], [7.054, 4.921, 24.162], [8.832, 6.343, 18.678], [10.111, 6.426, 14.291], [10.425, 3.899, 20.332], [10.906, 8.977, 20.029], [10.554, 4.92, 24.165], [7.127, 10.459, 18.674], [3.552, 4.921, 24.164], [2.271, 2.181, 12.979], [1.571, 0.435, 12.957], [5.581, 6.822, 18.369], [5.736, 3.505, 16.118], [0.938, 3.11, 13.887], [8.051, 3.03, 13.423], [6.38, 5.019, 16.819], [2.143, 8.665, 14.242], [9.405, 4.393, 12.573], [6.445, 2.468, 12.048], [8.703, 1.282, 18.381], [5.525, 8.102, 12.166], [9.045, 2.729, 16.759], [8.014, 7.202, 16.092], [4.698, 8.255, 15.637], [5.025, 4.306, 19.119], [10.664, 10.273, 17.831], [2.589, 9.551, 17.351], [9.791, 6.835, 15.933], [3.434, 6.326, 12.059], [10.763, 8.304, 16.301], [5.572, 3.759, 14.456], [1.732, 3.316, 16.101], [6.944, 9.879, 16.772], [10.792, 5.651, 16.911], [5.329, 1.29, 18.566]]}, "notes_on_the_results": {"known_limit": "Where our DFT code holds a lanthanide's 4f shell in the core, it uses pslibrary's PAW files with an added f projector. That projector was set by agreement with VASP, so a repeat in VASP isn't wholly independent. "}, "run_times": ["melt and quench of 2 cells with the learned potential PET-MAD, 64 runs (170 atoms): 2,576 to 5,684 s each on 4 vCPUs (AMD EPYC, Intel Xeon).", "r²SCAN relaxation in our DFT code, 128 runs (170 atoms): 158 to 1,750 s each on 16 vCPUs (AMD EPYC, Intel Xeon).", "HSE06 single point in our DFT code, 4 runs (170 atoms): 580 to 999 s each on 16 vCPUs (AMD EPYC, Intel Xeon)."]}